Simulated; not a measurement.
{"formula": "Cd2Sn2AsP3", "space_group": "C2", "property": "point defect", "of": {"defect": "interstitial H"}, "method": {"name": "HSE06 supercell at one k-point, with the atoms held where r²SCAN+rVV10 left them after a search in PBEsol, and corrected for its size", "program": "VASP 6.6.1, with our DFT code for the band gap and the permittivities, and pydefect 0.10.1 for the correction", "known_error": "Hydrogen's levels were 0.09 eV from measured ones on average in eight semiconductors."}, "notes": ["Charges from +1 to −1 were calculated, in a supercell of 48 atoms whose images lie 11.1 Å apart. There, at one mean-value k-point, away from Γ, VASP relaxed 13 defect structures with PBEsol, and then, with r²SCAN+rVV10, the best at each charge that the defect held. A relaxation stops, often at its first step in the second functional, once it is predicted to gain under 4 meV more in the first or 8 meV in the second, and that gain is counted. One that runs out of steps may have up to 50 meV left. The size correction (after Kumagai and Oba) uses a static permittivity of 13.9 to 14.3 by axis.", "Only its likeliest places were calculated, so a lower one may have been missed. Only the nearest neighbours are listed, so longer bonds may be left out.", "A shallow level's depth isn't the hybrid's own, since the model takes its mass and permittivity from the study in r²SCAN."], "caution": "The crystal's structure or ground state is in some doubt; see the notes after the results.", "structure": {"cell": {"a": 13.079, "b": 5.939, "c": 5.977, "beta": 116.97}, "sites": [["Cd", "4c", 0.1297, 0, 0.8697], ["Sn", "4c", 0.1256, 0.511, 0.3785], ["As", "2a", 0, 0.2561, 0], ["P", "2b", 0, 0.751, 0.5], ["P", "4c", 0.2505, 0.2596, 0.7409]], "relaxed_in": "r²SCAN+rVV10", "starting_structure": "a calculated one from the Open Quantum Materials Database"}, "values": {"host_band_gap_eV": 0.97, "stable_charges": [1, 0], "transition_levels": [{"charges": "+1/0", "above_valence_band_eV": 0.97, "below_conduction_band_eV": 0.0, "kind": "shallow donor"}]}, "ground_state": {"method": "r²SCAN+rVV10", "program": "our DFT code", "energy_above_hull_meV_per_atom": 2, "magnetic_order": "none"}, "notes_on_the_results": {"notes": ["VASP then ran HSE06 on three of the defect's structures and on the perfect cell, with the atoms held. Those are the states that were stable in r²SCAN or might become so, and the hybrid hasn't tested any other charge. The valence-band top is the perfect cell's highest level, moved by r²SCAN's step from its k-point to the true top, and the gap of 1.0 eV is HSE06's by our DFT code. These values leave out spin–orbit coupling, which narrows the ground state's gap by 0.02 eV.", "As the Fermi level rises through the gap, the defect's charge goes from +1 to 0. (+1/0) is shallow: no deeper state of its electron was found, and a hydrogen-like model with a calculated band mass of 0.082 free-electron masses binds it by under 0.01 eV. No negative state was found to be stable in the gap (though the crossing (+1/−1) lies only 0.23 eV inside the conduction band).", "Counting from the valence-band top, the study from r²SCAN+rVV10's energies, in the same gap, has (+1/0) shallow, under 0.01 eV from the conduction-band bottom by a hydrogen-like model.", "At a charge of +1, it has 1 P at 1.43 Å.", "The remaining notes are on the crystal's structure and ground state.", "At its size, the gap in r²SCAN+rVV10 is typically 20 to 40% too narrow, by our tests, and can be under half the real one."]}, "run_times": {"this_property": ["Our DFT code, r²SCAN single point, 2 runs (8 atoms): 12 s (48 k-points) and 27 s (200 k-points) on 4 vCPUs.", "Our DFT code, r²SCAN single point with band energies, 2 runs (8 atoms, 128 k-points): 17 s (bands at 5 k-points) and 34 s (bands at 194 k-points) on 4 vCPUs (Intel Xeon 6975P-C).", "Our DFT code, HSE06 single point (8 atoms, 75 k-points): 68 s on 16 vCPUs (AMD EPYC).", "Our DFT code, r²SCAN single point with band energies (8 atoms, 5×5×5 k-mesh, bands at 4 k-points): 10 s on 4 vCPUs (Intel Xeon 6975P-C).", "Our DFT code, r²SCAN DFPT Γ-point phonons, permittivity and Born charges with their ground state (8 atoms, 200 k-points, further k-points of its own for the field's response): 20 min on 4 vCPUs (Intel Xeon Platinum 8259CL).", "pydefect, finite-size charge corrections, 16 runs: 2 to 4 s each on 4 vCPUs, summing to 46 s.", "Its runs, timed or not, include those on the perfect crystal, and the semilocal search for the defect's structures."]}}